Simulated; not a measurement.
{"formula": "Zn2GeSiAs4", "space_group": "I-42m", "property": "infrared spectrum", "method": {"name": "r²SCAN, from the harmonic vibrations at Γ and the Born charges", "program": "dft", "known_error": "In our tests of r²SCAN on 200 measured infrared and Raman lines of 41 crystals, half of the frequencies were within 1.6% and nine in ten within 7%, soft ones worst, but no intensity was compared with a measurement."}, "notes": ["By symmetry, the optical modes are 2A1 + 2B1, seen in Raman spectra alone; 4B2 + 6E, seen in both Raman and infrared spectra; and A2, seen in neither.", "Only a few kinds of bond are examined in naming a mode's motion, so it may also stretch others.", "The lines are at their harmonic, transverse frequencies. Stability away from Γ wasn't calculated. Intensities are areas, averaged over directions and for a mole of the formula as it's written. A relative one has the largest as 100, and is null where symmetry forbids the line. Brackets give the direction of the field that is absorbed. Only the main shares of the kinetic energy are given."], "caution": "Some of these results are doubtful; see the notes after them.", "structure": {"cell": {"a": 5.563, "c": 11.353}, "sites": [["Zn", "4d", 0, 0.5, 0.25], ["Ge", "2a", 0, 0, 0], ["Si", "2b", 0, 0, 0.5], ["As", "8i", 0.2434, 0.2434, 0.3743]], "relaxed_in": "r²SCAN", "starting_structure": "a calculated one from the Alexandria database"}, "values": {"infrared_active_lines": 10, "strongest_line_cm-1": null}, "ground_state": {"method": "r²SCAN", "program": "dft", "energy_above_hull_meV_per_atom": 35, "magnetic_order": "none"}, "notes_on_the_results": {"notes": ["In r²SCAN the gap is only 0.06 eV, under our limit of 0.1 eV, below which the response to a field may not be converged. So the spectrum's numbers are only as calculated, and none but the number of lines counts as a value.", "The Born charges, as means over directions and each element's atoms, are 1.67 for Zn, 2.05 for Ge, 1.86 for Si and −1.82 for As. A line's dipole needn't follow from the mean Born charges, since their principal values run from −2.33 to −1.36 for As.", "The highest longitudinal wave lies at 407 cm⁻¹.", "The remaining notes are on the crystal's structure and ground state.", "In r²SCAN, a gap as narrow as this crystal's is often half the real one, or less."]}, "run_times": {"this_property": ["r²SCAN DFPT Γ-point phonons, permittivity and Born charges with their ground state (8 atoms, 245 k-points, 11×11×11 k-mesh for the density and further k-points of its own for the field's response): 2.8 min on 16 vCPUs (AMD EPYC)."]}}